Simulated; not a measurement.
{"formula": "LaCo3", "space_group": "R-3m", "property": "magnetocrystalline anisotropy and orbital moments", "method": {"name": "r²SCAN with spin–orbit coupling, in the projected form, by second variation, summed by tetrahedra", "program": "dft", "known_error": "On 20 ferromagnetic metals in our tests, given their measured structures and orders, it had the measured easy direction for 16 and the anisotropy constant within a factor of two for 10, but another order can reverse its sign. r²SCAN has no unique form for spins that can tilt. On 60 random magnets with small cells, in the DFT code but with smearing, older PAW data and coarser k-meshes, the spin–orbit part in its multicollinear form, which we trust less, differed from the projected form's by a median of 21%, and had the other sign for 6. In the projected form, second variation came within 10% of self-consistent runs for 56 of the 58 of those that had both."}, "notes": ["The anisotropy is for 0 K, and includes the dipolar energy. We haven't tested the orbital moments against measurements.", "The remaining notes are on the crystal's structure and ground state.", "r²SCAN can give a metal moments that are too large, or that the real one lacks, and can choose the wrong order."], "caution": "The crystal's structure or ground state is in some doubt; see the notes after the results.", "values": {"anisotropy_constant_MJ_per_m3": 0.1, "anisotropy_energy_meV_per_magnetic_atom": 0.015, "easy_axis": "c", "direction_is_clear_of_the_k_point_error": true, "orbital_moments_μB": {"spins along c": {"Co1": 0.07, "Co2": 0.065}, "spins along a": {"Co1": 0.079, "Co2": 0.079}}}, "structure": {"cell": {"a": 4.073, "c": 15.129}, "sites": [["La", "3a", 0, 0, 0], ["Co", "3b", 0, 0, 0.5], ["Co", "6c", 0, 0, 0.1865]], "relaxed_in": "r²SCAN", "starting_structure": "a calculated one from the Alexandria database"}, "ground_state": {"method": "r²SCAN", "program": "dft", "energy_above_hull_meV_per_atom": 0, "magnetic_order": "antiferromagnetic"}, "notes_on_the_results": {"notes": ["In the calculated order, spins are parallel out to 4.71 Å, and opposed in all of the Co1–Co2 pairs at 4.74 Å and in all of the Co2–Co2 pairs at 5.03 Å. An element's sites are numbered as they come in the structure. The real crystal's pattern can be another.", "Spin–orbit coupling is added to the collinear state by second variation. In r²SCAN the spin moments within atomic spheres are Co1 ±1.90, Co2 ±1.77 μB.", "The easy axis is c. Spins at right angles to it, along a, cost 0.0153 meV per magnetic atom more, so K = 0.102 MJ/m³, to within about 0.018 from the k-points and how they are summed.", "In meV per magnetic atom, the energy along a less that along c is made of +0.101 from spin–orbit coupling in second variation with smearing, −0.001 from removing the smearing and −0.085 from the dipolar fields between the atoms (without a sample's shape). Half the change in each element's spin–orbit energy is La −0.011, Co +0.111. That splits what two elements cause together equally between them, and would add up to the first part if second order were exact.", "Orbital moments are means over a site's atoms, projected on orthogonalised (Löwdin) atomic orbitals, in second variation, and positive where parallel to the atom's spin.", "The dipolar part is summed over the spin density of the run without spin–orbit coupling. It leaves out each atom's field on itself, taking an atom to be all the points that lie nearest to it. With touching spheres as the atoms, it would be −0.088 meV per magnetic atom, in place of −0.085.", "In its projected form, r²SCAN sees the spin density only along the direction that is being tested, so a tilt of the spins away from that direction has no exchange field.", "The finest k-mesh has 3,136 points. The directions' energies are summed on it by tetrahedra, which have no smearing but converge more slowly with the k-mesh. The density, the spin and orbital moments and the elements' shares have a Gaussian smearing of 0.1 eV. The PAW data and the cutoff, of 561 eV, are the defaults of the DFT code.", "The remaining notes are on the crystal's structure and ground state.", "Learned potentials relaxed some other structures of this formula and put them higher, and DFT didn't calculate them, so one may still be lower."]}, "run_times": {"this_property": ["r²SCAN single point (8 atoms, 392 k-points, spin-polarised): 30 s on 4 vCPUs (Intel Xeon).", "NumPy and SciPy, dipolar sum over the spin density: 5 s on 4 vCPUs (Intel Xeon).", "r²SCAN single point with force-theorem magnetic anisotropy, continued from the converged state, 2 runs (8 atoms, 392 k-points, spin-polarised): 2.0 min and 6.0 min (3,136-point k-mesh for the non-self-consistent bands) on 4 vCPUs (Intel Xeon).", "Together these used 34 vCPU-minutes."]}}